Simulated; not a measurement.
{"title": "A matched pair for the selective deposition of Ga₂O₃: GaCl₃, with aniline as the inhibitor, on Mo(110) and on Al₂O₃", "precursor": "GaCl₃ [gallium trichloride]", "inhibitor": "aniline", "co-reactant": "H₂O [water]", "series": ["Selective deposition: each precursor, after aniline, on two surfaces. The first is bare Mo(110), and the second is amorphous Al₂O₃ with 7.2 OH per nm²"], "method": "Plane-wave PAW DFT, on periodic slabs. Learned potentials quenched any glass and proposed the poses and paths, and r²SCAN+rVV10 refined the lowest, so it gives the structures, bond lengths and charges. The other functionals' energies are single points on those structures, with hybrids only where the slab has a gap. A lower pose or path may exist, and only a few sorts of first reaction were searched. On a layer those were up to three sorts at what is left of the surface, and one attack on the inhibitor.", "known_errors": "Such calculations failed our test of whether they predict a measured selectivity. A kinetic rule, which we fixed beforehand, turned their energies into a call of growth on one surface, on the other, or with no selectivity. It was right for 22 of 50 published cases (44%), where always saying “no selectivity” is right for 25. Of the 25 selective cases it got 6 and had 3 backwards, and it called 9 of the other 25 selective. Where all the functionals agreed it was right for 19 of 38. On 24 further cases it got 11, as does that same guess. This tests the slabs, the energies and that rule together, and says nothing of any one energy's accuracy. The simpler comparisons of rates that are given here weren't tested themselves, and neither they nor the methods' agreement should be read as a forecast of whether or where a film grows. Each surface is one small, ideal patch, which is taken to stay as it is. A rate is that of the most reactive site that was found, however scarce, so a face with few such sites can seem as reactive as one with many. Steps, grain boundaries, dirt, later reactions, the precursor's decomposition in the gas and the growth of nuclei are left out, so a ratio of first steps' rates isn't a film's selectivity. This method's transition states missed our check against measurements: r²SCAN+rVV10 put 18 of 19, mostly of small molecules on silicon and metals, lower against the gas than experiments do, and was off by 0.38 eV on average (76% of their mean size, or 3.7 decades in a rate at 250 °C), and rev-vdW-DF2 by 0.30 eV (59%). A second check judged r²SCAN+rVV10's mean errors by pass marks that we fixed beforehand. Its measurements are mostly of small molecules, and its desorptions mostly of weakly bound ones, near 200 K. The 55 free-energy barriers to desorption from metals were 22% off, mostly too high, which passes, but is no better than guessing one value for all (rev-vdW-DF2 was 30% off, mostly too low, and misses). Without Au and Ag r²SCAN+rVV10's error is 32%, which would miss. The 31 on bare oxides and graphite were 18% off, which passes (rev-vdW-DF2 was 29% off, and misses). The 20 prefactors of desorption were 1.5 decades off, mostly too high, which only just passes, but is no better than guessing one value for all. The 16 free-energy barriers to a first reaction on metals were 26% off, mostly too low, which misses (rev-vdW-DF2 was 26% off, mostly too low, and misses). The 14 free-energy barriers to a layer's decomposition on metals were 51% off, mostly too high, which misses, and is no better than guessing one value for all (rev-vdW-DF2 was 50% off, and misses). The worst was four times too high, in a perfect layer that left its fragments no free site, and 3 more layers gave no value. The 10 chances that a precursor reacts at a collision were 4.2 decades off, too high in 8, which misses, and is no better than guessing one value for all (rev-vdW-DF2 was 4.0 decades off, too high in 8, and misses). About half of those references are our estimates from the dose that saturates a face, whereas the calculation is for its best site. The 12 chances that H₂ or CH₄ reacts at a collision with a metal were 1.6 decades off, too high in 12, which passes (rev-vdW-DF2 was 1.0 decades off, too high in 10, and passes). The 43 full layers' densities were 27% off, which misses. On metals the outcome was right for 42 of 43 molecules that react on heating, and 18 of 27 that leave whole, which misses. Another 5 of its slowest cases hadn't ended. No rate was checked for a precursor of Mo, Ru or Hf, on a native oxide, or for any precursor on a layer. The Al₂O₃ slab isn't in its lowest form. The values here count from the slab as it was prepared, unless they say otherwise.", "definitions": "Energies are electronic ones, in eV, with no zero-point term. A binding energy, a top and a reaction energy count from the surface and the molecule apart, and are negative where they lie lower. A reaction's top is its highest saddle, or what stands in for one, and its products may lie higher still. Its barrier is that top above the whole molecule's bound state, as it's given. No barrier was searched between that state and the gas or a path's start, so the desorption barrier is taken as the binding's size. A reaction's values are those of the site where its path was followed, and its product may lie lower at another. A table of the fastest reaction's rates takes each method's own fastest at each temperature. But on a layer each reaction's way in from the gas was followed too, and gives the top where it's the harder step. A layer's loss counts from the intact layer, with any co-reactant apart. It's that of one of the better-held molecules, so a weaker one may go sooner, and the last ones later. A method that has no value for it is given r²SCAN+rVV10's in the fates. Those and the uptakes are a freshly dosed layer's, before any co-reactant. A star marks what is bound to the surface, and ·H a molecule or ligand that has taken up a hydrogen.", "rates": {"about": "Rates are by transition-state theory, from each named method's energies on r²SCAN+rVV10's structures, with a value for each temperature. The spread is the range of the methods' logarithms. rev-vdW-DF2 and optB88-vdW are close kin, so their agreement shows little. Gases are ideal, with their translation, rigid rotation, symmetry number and spin. Calculated vibrations are r²SCAN+rVV10's harmonic ones, of the whole molecule and of the surface's light atoms that it engages. A small imaginary one counts as real, and any under 50 cm⁻¹ is raised to that. Vibrations from the clean face are r²SCAN+rVV10's harmonic ones for the same sort of state without the inhibitor, so they leave out any entropy that crowding takes. Estimated vibrations come from a rule of ours, which turns a gas's rigid motions into soft vibrations and is fitted to calculated ones, so their prefactors are only typical ones. On 919 calculated states, most of them outside that fit, it misses the free energy's thermal part by 12% on average (about 13-fold in a rate at 280 °C), and by far more with bulky ligands, so it's shifted to match a like calculated state where there is one. Every site is taken to cover 0.2 nm², to match the calculated one, to ignore its neighbours and to trap each molecule that strikes it while it's empty. Desorption follows from that by detailed balance. “At once” marks a constant over kT/h, about 10¹³ s⁻¹, where this theory fails and no spread is given. A reaction's rate is how fast an unreacted site is converted for good, if that were its only reaction. A product can fall back until its by-product leaves, or until a further step uses it up, which is assumed to take a second. Only the time that a site spends unreacted is counted, so a rate can exceed that step's. A reaction with no barrier, whose product lies below the bound molecule, is taken straight from the gas, with no wait as that molecule, so its rate is an upper limit. A layer's group that leaves as a molecule counts as lost only once it's in the gas. An H atom that splits off an arriving molecule on a metal is assumed not to return. The rate includes the wait for a molecule, so it can't exceed the collisions, and methods that all reach that limit may still differ on the barrier. Tunnelling, other conformers and a weakly bound molecule's free gliding are left out, so the spread isn't the whole error. These are single steps on an ideal face, and not rates of growth.", "celsius": [150, 250, 350], "pressures_Pa": {"precursor": 10, "inhibitor": 100, "co-reactant": 100}}, "surfaces": {"Mo(110)": {"is": "bare Mo(110)", "work_function_eV": {"r²SCAN+rVV10": 4.74}}, "Al₂O₃": {"is": "amorphous Al₂O₃ with 7.2 OH per nm²", "note": "This is one patch of 1.1 nm² of one glass, whose sites differ from each other and from other patches'.", "slab's_band_edges_from_the_vacuum_eV": {"r²SCAN+rVV10": {"highest_filled": -6.72, "lowest_empty": -2.14}, "HSE06-D3(BJ)": {"highest_filled": -7.6, "lowest_empty": -1.92}}}}, "precursor_on_the_clean_surfaces": {"Mo(110)": {"doubts": ["Some of these results are doubtful; see the notes after them."], "whole_molecule": "No adsorbed state in which it stays whole is given.", "fastest_reaction_by_r²SCAN+rVV10_at_250_C": {"equation": "GaCl₃ → Ga* + Cl* + Cl* + Cl*, in which further bonds part too", "doubts": ["Some of these results are doubtful; see the notes after them."], "sort": "scission of its Ga–Cl bond", "bader_charge_of_the_gas's_atoms_at_its_end_e": -1.85, "reaction_energy_eV": {"r²SCAN+rVV10": -5.3, "rev-vdW-DF2": -5.1, "optB88-vdW": -5.03, "spread": "0.27 eV (5%)"}, "vibrations": "calculated", "notes_on_the_results": {"doubts": ["No barrier was found on the path to its product, so its rate is an upper limit.", "In its product's settled form a further bond (Ga–Cl) is 38% longer than in the gas, and so has all but parted.", "Bonds other than its own changed too, and the energies include that.", "Its reaction energy is that of a lower form of the product, to which no way was calculated."]}}, "notes_on_the_results": {"doubts": ["No bound state of the whole molecule was found, as the poses that DFT relaxed reacted.", "The search for poses also met a reacted state (GaCl₃ → Ga* + Cl* + Cl* + Cl*) at about -5.8 eV in r²SCAN+rVV10, below the bound molecule and every product on the surface that is given. No path to it is given, so the molecule may be held more firmly than these values and rates suggest."]}}, "Al₂O₃": {"cell": "1.11 nm², 111 atoms before the gas, 1×1 k-points and 540 eV", "doubts": ["Some of these results are doubtful; see the notes after them."], "whole_molecule": {"held_by": "1 bond between its Ga and the face's O and 2 hydrogen bonds between its Cl and the face's H", "shortest_distances_Å": {"its Ga to the face's O": 1.9, "its Cl to the face's H": 2.38}, "its_most_stretched_bond": "Ga–Cl, by 4%", "bader_charge_of_the_bound_molecule_e": -0.12, "binding_energy_eV": {"r²SCAN+rVV10": -2.25, "rev-vdW-DF2": -1.87, "optB88-vdW": -2.04, "HSE06-D3(BJ)": -2.32, "ωB97M-V": -2.28, "spread": "0.45 eV (20%)"}, "vibrations": "calculated", "desorption": {"log10_prefactor_per_second_at_250_C": 17.2, "log10_rate_constant_per_second": {"r²SCAN+rVV10": [-7.8, -3.0, 0.2], "rev-vdW-DF2": [-3.3, 0.7, 3.3], "optB88-vdW": [-5.3, -1.0, 1.9], "HSE06-D3(BJ)": [-8.6, -3.7, -0.3], "ωB97M-V": [-8.2, -3.3, 0.0], "spread": [5.3, 4.4, 3.6]}}}, "fastest_reaction_by_r²SCAN+rVV10_at_250_C": {"equation": "O–H* + GaCl₃ → O–GaCl₂* + HCl", "doubts": ["Some of these results are doubtful; see the notes after them."], "sort": "exchange of its Cl with the face's O–H", "lengths_at_its_top_Å": {"O–H, parting": 1.03, "H–Cl, forming": 1.85, "Ga–O, forming": 1.97}, "reaction_energy_with_the_by_product_in_the_gas_eV": {"rev-vdW-DF2": -0.57, "optB88-vdW": -0.64, "HSE06-D3(BJ)": -0.83}, "desorption_barrier_of_the_by_product_eV": {"r²SCAN+rVV10": 0.39, "rev-vdW-DF2": 0.34, "optB88-vdW": 0.41, "HSE06-D3(BJ)": 0.37, "ωB97M-V": 0.34, "spread": "0.07 eV (18%)"}, "vibrations": "calculated", "log10_prefactor_per_second_at_250_C": 12.1, "notes_on_the_results": {"doubts": ["One of its bonds parts where no saddle was located, so its saddle is that of another stage."]}}, "other_reactions": [{"equation": "GaCl₃ → GaCl₂* + Cl*", "r²SCAN+rVV10": {"reaction_energy_eV": -1.9}, "notes_on_the_results": {"doubts": ["At 250 °C its product mostly falls back."]}}], "notes_on_the_results": {"doubts": ["One of the face's protons moved to, or well towards, another atom under the bound molecule. The binding includes that, and no barrier to it was searched for."]}}}, "inhibitor_on_the_clean_surfaces": {"Mo(110)": {"whole_molecule": {"held_by": "10 bonds between its C and the face's Mo and 1 bond between its N and the face's Mo", "shortest_distances_Å": {"its C to the face's Mo": 2.2, "its N to the face's Mo": 2.3}, "its_most_stretched_bond": "C–C, by 5%", "bader_charge_of_the_bound_molecule_e": -0.97, "binding_energy_eV": {"r²SCAN+rVV10": -3.47, "rev-vdW-DF2": -3.16, "optB88-vdW": -2.94, "spread": "0.53 eV (15%)"}, "vibrations": "calculated", "desorption": {"log10_prefactor_per_second_at_250_C": 19.2, "log10_rate_constant_per_second": {"r²SCAN+rVV10": [-22.3, -14.3, -9.0], "rev-vdW-DF2": [-18.6, -11.3, -6.4], "optB88-vdW": [-16.0, -9.2, -4.7], "spread": [6.3, 5.1, 4.3]}}}, "fastest_reaction_by_r²SCAN+rVV10_at_250_C": {"equation": "aniline → NHPh* + H*, by N–H scission", "doubts": ["Some of these results are doubtful; see the notes after them."], "sort": "scission of its N–H bond", "lengths_at_its_top_Å": {"N–H, parting": 1.4}, "bader_charge_of_the_gas's_atoms_at_its_end_e": -1.69, "reaction_energy_eV": {"r²SCAN+rVV10": -3.72, "rev-vdW-DF2": -3.34, "optB88-vdW": -3.16, "spread": "0.56 eV (15%)"}, "vibrations": "calculated", "log10_prefactor_per_second_at_250_C": 13.4, "notes_on_the_results": {"doubts": ["By r²SCAN+rVV10 at 250 °C its H could return within a second, so its rate holds only if that H is carried off.", "Its reaction energy is that of a lower form of the product, to which no way was calculated."]}}, "other_reactions": [{"equation": "aniline → C₆H₆N* + H*, by C–H scission", "r²SCAN+rVV10": {"reaction_energy_eV": -3.48}}]}, "Al₂O₃": {"cell": "1.11 nm², 111 atoms before the gas, 1×1 k-points and 540 eV", "whole_molecule": {"held_by": "1 bond between its N and the face's Al", "shortest_distances_Å": {"its N to the face's Al": 2.1}, "its_most_stretched_bond": "N–C, by 3%", "bader_charge_of_the_bound_molecule_e": 0.04, "binding_energy_eV": {"r²SCAN+rVV10": -1.44, "rev-vdW-DF2": -1.32, "optB88-vdW": -1.52, "HSE06-D3(BJ)": -1.51, "ωB97M-V": -1.55, "spread": "0.23 eV (16%)"}, "vibrations": "calculated", "desorption": {"log10_prefactor_per_second_at_250_C": 18.0, "log10_rate_constant_per_second": {"r²SCAN+rVV10": [2.4, 5.4, 7.4], "rev-vdW-DF2": [3.9, 6.6, 8.4], "optB88-vdW": [1.5, 4.7, 6.8], "HSE06-D3(BJ)": [1.7, 4.8, 6.9], "ωB97M-V": [4.5, 6.6]}}}, "fastest_reaction_by_r²SCAN+rVV10_at_250_C": {"equation": "OH* + aniline → NHPh* + H₂O", "sort": "condensation of its N–H with the face's O–H group", "lengths_at_its_top_Å": {"N–H, parting": 1.31, "H–O, forming": 1.21, "Al–N, forming": 1.96}, "reaction_energy_with_the_by_product_in_the_gas_eV": {"r²SCAN+rVV10": 0.28, "rev-vdW-DF2": 0.31, "optB88-vdW": 0.21, "HSE06-D3(BJ)": 0.16, "ωB97M-V": 0.24, "spread": "0.15 eV (54%)"}, "the_same_with_the_product_settled_to_a_lower_form_which_the_rates_do_not_use_eV": {"r²SCAN+rVV10": 0.14, "rev-vdW-DF2": 0.18, "optB88-vdW": 0.05, "HSE06-D3(BJ)": -0.06, "ωB97M-V": 0.05, "spread": "0.24 eV (171%)"}, "desorption_barrier_of_the_by_product_eV": {"r²SCAN+rVV10": 0.61, "rev-vdW-DF2": 0.57, "optB88-vdW": 0.6, "HSE06-D3(BJ)": 0.6, "ωB97M-V": 0.57, "spread": "0.04 eV (7%)"}, "vibrations": "calculated", "log10_prefactor_per_second_at_250_C": 12.6}, "other_reactions": [{"equation": "aniline → NHPh* + H*, by N–H scission", "r²SCAN+rVV10": {"reaction_energy_eV": -0.71}, "notes_on_the_results": {"doubts": ["At 250 °C its product mostly falls back."]}}]}}, "inhibitor_layers": {"Mo(110)": {"form": "a layer of C₆H₆N from aniline, held by N–Mo and C–Mo bonds (aniline → C₆H₆N* + ½ H₂)", "molecules_in_the_cell": 4, "molecules_per_nm2": 2.6, "height_Å": 2.8, "bonds_to_the_face": {"N–Mo": {"for_each_molecule": 2.2, "mean_Å": 2.29}, "C–Mo": {"mean_Å": 2.43}}, "share_of_the_face_hidden_from_above": 0.93, "widest_opening_from_above_Å": 1.1, "widest_opening_with_one_missing_Å": 4.7, "energy_of_adding_the_first_eV": {"r²SCAN+rVV10": -3.3, "rev-vdW-DF2": -3.06, "optB88-vdW": -2.84, "spread": "0.46 eV (14%)"}, "loss_by_H₂O": {"equation": "C₆H₆N* + H₂O → aniline + OH*", "doubts": ["Some of these results are doubtful; see the notes after them."], "note": "In r²SCAN+rVV10 its top is crossed far faster than this, and the rate is set by the escape of what leaves.", "reaction_energy_with_the_by_product_adsorbed_eV": {"r²SCAN+rVV10": 0.42, "rev-vdW-DF2": 0.57, "optB88-vdW": 0.59, "spread": "0.17 eV (40%)"}, "reaction_energy_with_the_by_product_in_the_gas_eV": {"r²SCAN+rVV10": 2.07, "rev-vdW-DF2": 1.86, "optB88-vdW": 1.59, "spread": "0.48 eV (23%)"}, "the_same_with_the_product_settled_to_a_lower_form_which_the_rates_do_not_use_eV": {"r²SCAN+rVV10": 1.45, "rev-vdW-DF2": 1.27, "optB88-vdW": 1.01, "spread": "0.44 eV (30%)"}, "vibrations": "calculated", "notes_on_the_results": {"doubts": ["The layer is crowded, in that its weakest molecule gains 0.5 eV less than a lone one in r²SCAN+rVV10. Any one molecule's loss can relieve that, so a fast loss may only thin the layer."]}}}, "Al₂O₃": {"form": "a layer of C₆H₆N from aniline, held by N–Al bonds, in place of some of the face's OH (aniline + OH* → C₆H₆N* + H₂O)", "molecules_in_the_cell": 5, "molecules_per_nm2": 4.5, "height_Å": 4.5, "bonds_to_the_face": {"N–Al": {"for_each_molecule": 1.4, "mean_Å": 1.93}}, "hydrogen_bonds": {"the face's O–H to its N": {"for_each_molecule": 0.4, "mean_Å": 2.1}}, "share_of_the_face_hidden_from_above": 0.94, "widest_opening_from_above_Å": 1.5, "widest_opening_with_one_missing_Å": 2.7, "face's_protons_left_in_the_cell": {"O–H": 3}, "energy_of_adding_the_first_eV": {"r²SCAN+rVV10": 0.14, "rev-vdW-DF2": 0.19, "optB88-vdW": 0.05, "HSE06-D3(BJ)": -0.06, "ωB97M-V": 0.06, "spread": "0.25 eV (179%)"}, "loss_by_heat": {"equation": "C₆H₆N* + H* → aniline", "doubts": ["Some of these results are doubtful; see the notes after them."], "note": "In r²SCAN+rVV10 its top is crossed far faster than this, and the rate is set by the escape of what leaves.", "reaction_energy_with_the_by_product_adsorbed_eV": {"r²SCAN+rVV10": -0.53, "rev-vdW-DF2": -0.49, "optB88-vdW": -0.52, "HSE06-D3(BJ)": -0.57, "ωB97M-V": -0.64, "spread": "0.15 eV (28%)"}, "reaction_energy_with_the_by_product_in_the_gas_eV": {"r²SCAN+rVV10": 1.11, "rev-vdW-DF2": 1.03, "optB88-vdW": 1.32, "HSE06-D3(BJ)": 1.11, "ωB97M-V": 1.23, "spread": "0.29 eV (26%)"}, "vibrations": "calculated", "log10_rate_per_molecule_per_second": {"r²SCAN+rVV10": [0.8, 4.2, 6.6], "rev-vdW-DF2": [2.2, 5.4, 7.5], "optB88-vdW": [-1.5, 2.4, 5.0], "HSE06-D3(BJ)": [0.4, 3.9, 6.3], "ωB97M-V": [-1.8, 2.1, 4.8], "spread": [4.0, 3.3, 2.7]}, "notes_on_the_results": {"doubts": ["The layer is crowded, in that its weakest molecule gains 0.3 eV less than a lone one in r²SCAN+rVV10. Any one molecule's loss can relieve that, so a fast loss may only thin the layer."]}}, "loss_by_H₂O": {"equation": "C₆H₆N* + H₂O → aniline + OH*", "doubts": ["Some of these results are doubtful; see the notes after them."], "reaction_energy_with_the_by_product_in_the_gas_eV": {"r²SCAN+rVV10": -0.2, "rev-vdW-DF2": -0.22, "optB88-vdW": -0.02, "HSE06-D3(BJ)": -0.06, "ωB97M-V": 0.0, "spread": "0.22 eV (110%)"}, "vibrations": "calculated", "notes_on_the_results": {"doubts": ["A stretch of its way has no located saddle, and a higher one may lie there.", "The layer is crowded, in that its weakest molecule gains 0.3 eV less than a lone one in r²SCAN+rVV10. Any one molecule's loss can relieve that, so a fast loss may only thin the layer."]}}, "notes_on_the_results": {"doubts": ["At 200 °C, with the inhibitor at 100 Pa and what it gives off at 0.1 Pa, this layer's free energy is about 1.2 eV a cell above that of the clean face, by r²SCAN+rVV10 and a lone molecule's thermal terms. So it would fill only with more of the inhibitor, or less of that gas."]}}}, "precursor_on_a_full_layer": {"Mo(110)": {"whole_molecule": {"held_by": "bonding of its Ga to an inhibitor's C and hydrogen bonding of its Cl to an inhibitor's H", "shortest_distances_Å": {"its Cl to an inhibitor's H": 2.54, "its Ga to an inhibitor's C": 2.06}, "height_of_its_Ga_above_the_undisturbed_layer's_highest_heavy_atom_Å": 2.0, "bader_charge_of_the_bound_molecule_e": -0.31, "binding_energy_eV": {"r²SCAN+rVV10": -1.56, "rev-vdW-DF2": -1.34, "optB88-vdW": -1.46, "spread": "0.22 eV (14%)"}, "vibrations": "estimated", "desorption": {"log10_prefactor_per_second_at_250_C": 17.2, "log10_rate_constant_per_second": {"r²SCAN+rVV10": [-0.1, 3.2, 5.5], "rev-vdW-DF2": [2.5, 5.3, 7.2], "optB88-vdW": [1.0, 4.1, 6.2], "spread": [2.6, 2.1, 1.7]}}}}, "Al₂O₃": {"note": "These take the layer as given, though r²SCAN+rVV10 doesn't show it to stay at 150 or 250 or 350 °C.", "cell": "1.11 nm², with 166 atoms in the slab and its layer, 1×1 k-points and a cutoff of 540 eV", "whole_molecule": {"held_by": "bonding of its Ga to an inhibitor's C", "shortest_distances_Å": {"its Ga to an inhibitor's C": 2.22}, "height_of_its_Ga_above_the_undisturbed_layer's_highest_heavy_atom_Å": 1.5, "bader_charge_of_the_bound_molecule_e": -0.24, "binding_energy_eV": {"r²SCAN+rVV10": -0.65, "rev-vdW-DF2": -0.49, "optB88-vdW": -0.64, "HSE06-D3(BJ)": -0.64, "ωB97M-V": -0.57, "spread": "0.16 eV (25%)"}, "vibrations": "estimated", "desorption": {"log10_rate_constant_per_second": {"r²SCAN+rVV10": [12.3, "at once", "at once"], "rev-vdW-DF2": ["at once", "at once", "at once"], "optB88-vdW": [12.4, "at once", "at once"], "HSE06-D3(BJ)": [12.4, "at once", "at once"], "ωB97M-V": ["at once", "at once", "at once"]}}}, "other_reactions": [{"equation": "GaCl₃ → GaCl₂* + Cl*", "doubts": ["Some of these results are doubtful; see the notes after them."], "notes_on_the_results": {"doubts": ["At 250 °C its product mostly falls back.", "Other bonds changed too, or an inhibitor was pushed up, and the energies include that."]}}, {"equation": "[C₆H₆N]* + GaCl₃ → Cl* + [C₆H₆N]GaCl₂, where the inhibitor's group is in square brackets", "doubts": ["Some of these results are doubtful; see the notes after them."], "r²SCAN+rVV10": {"reaction_energy_with_the_by_product_in_the_gas_eV": 0.26}, "notes_on_the_results": {"doubts": ["Its saddle wasn't followed down to the reactants and the products.", "In the learned potential its products didn't keep the equation's bonds while they lay together on the surface, so only their energy apart is given.", "Other bonds changed too, or an inhibitor was pushed up, and the energies include that."]}}]}}, "precursor_on_a_layer_with_one_molecule_missing": {"Mo(110)": {"not_searched": ["No further reaction was searched, since in the learned potential the precursor reacts freely with the face itself."], "whole_molecule": {"held_by": "bonding of its Ga to an inhibitor's N and bonding of its Cl to the face's Mo", "shortest_distances_Å": {"its Cl to the face's Mo": 2.69, "its Ga to an inhibitor's N": 1.94}, "height_of_its_Ga_above_the_undisturbed_layer's_highest_heavy_atom_Å": 1.4, "bader_charge_of_the_bound_molecule_e": -0.22, "binding_energy_eV": {"r²SCAN+rVV10": -1.78, "rev-vdW-DF2": -1.52, "optB88-vdW": -1.69, "spread": "0.26 eV (15%)"}, "vibrations": "estimated", "desorption": {"log10_prefactor_per_second_at_250_C": 17.2, "log10_rate_constant_per_second": {"r²SCAN+rVV10": [-2.7, 1.1, 3.7], "rev-vdW-DF2": [0.4, 3.6, 5.8], "optB88-vdW": [-1.7, 2.0, 4.4], "spread": [3.1, 2.5, 2.1]}}}, "fastest_reaction_by_r²SCAN+rVV10_at_250_C": {"equation": "GaCl₃ → its products* (Ga–Cl parted)", "doubts": ["Some of these results are doubtful; see the notes after them."], "sort": "the reaction of a pose as DFT relaxed it", "reaction_energy_eV": {"r²SCAN+rVV10": -5.11, "rev-vdW-DF2": -4.79, "optB88-vdW": -4.81, "spread": "0.32 eV (6%)"}, "vibrations": "estimated", "notes_on_the_results": {"doubts": ["No barrier was found on the path to its product, so its rate is an upper limit.", "That nothing hinders its way from the gas is the learned potential's finding alone."]}}, "other_reactions": [{"doubts": ["Some of these results are doubtful; see the notes after them."], "r²SCAN+rVV10": {"reaction_energy_eV": -4.33}, "notes_on_the_results": {"doubts": ["Its top is a constrained structure, and no saddle.", "Its top is a structure with the whole precursor held where its way in between the inhibitors was hardest in the learned potential. That top, and so the barrier, are those of getting in between the inhibitors, and not of the change in bonds.", "Other bonds changed too, or an inhibitor was pushed up, and the energies include that."]}}]}, "Al₂O₃": {"note": "These take the layer as given, though r²SCAN+rVV10 doesn't show it to stay at 150 or 250 or 350 °C.", "cell": "1.11 nm², with 155 atoms in the slab and its layer, 1×1 k-points and a cutoff of 540 eV", "doubts": ["Some of these results are doubtful; see the notes after them."], "whole_molecule": {"held_by": "bonding of its Ga to an inhibitor's C", "shortest_distances_Å": {"its Ga to an inhibitor's C": 2.21}, "height_of_its_Ga_above_the_undisturbed_layer's_highest_heavy_atom_Å": -0.5, "bader_charge_of_the_bound_molecule_e": -0.26, "binding_energy_eV": {"r²SCAN+rVV10": -1.27, "rev-vdW-DF2": -1.03, "optB88-vdW": -1.26, "HSE06-D3(BJ)": -1.25, "ωB97M-V": -1.28, "spread": "0.25 eV (20%)"}, "vibrations": "estimated", "desorption": {"log10_prefactor_per_second_at_250_C": 18.5, "log10_rate_constant_per_second": {"r²SCAN+rVV10": [3.3, 6.2, 8.2], "rev-vdW-DF2": [6.2, 8.6, 10.1], "optB88-vdW": [3.3, 6.3, 8.2], "HSE06-D3(BJ)": [3.5, 6.4, 8.3], "ωB97M-V": [3.2, 6.1, 8.1], "spread": [3.0, 2.5, 2.0]}}}, "fastest_reaction_by_r²SCAN+rVV10_at_250_C": {"equation": "O–H* + GaCl₃ → O–GaCl₂* + HCl", "sort": "exchange of its Cl with the face's O–H", "lengths_at_its_top_Å": {"O–H, parting": 1.47, "H–Cl, forming": 1.43, "Ga–O, forming": 2.06}, "reaction_energy_with_the_by_product_in_the_gas_eV": {"r²SCAN+rVV10": -0.29, "rev-vdW-DF2": -0.11, "optB88-vdW": -0.24, "HSE06-D3(BJ)": -0.39, "ωB97M-V": -0.45, "spread": "0.34 eV (117%)"}, "desorption_barrier_of_the_by_product_eV": {"r²SCAN+rVV10": 0.48, "rev-vdW-DF2": 0.42, "optB88-vdW": 0.45, "HSE06-D3(BJ)": 0.43, "ωB97M-V": 0.36, "spread": "0.12 eV (25%)"}, "vibrations": "calculated and from the clean face and estimated", "log10_prefactor_per_second_at_250_C": 13.1}, "notes_on_the_results": {"doubts": ["The whole precursor also has a lower state between the inhibitors. The rates don't wait in it, and so may be too high where it's cool."]}}}, "comparison": {"about": "These are calculated steps on ideal slabs, and no forecast of whether or where a film grows, even where the methods agree. A rule that we built on such steps called 22 of 50 published cases of selective deposition rightly (44%), where always saying “no selectivity” gets 25. What follows comes from the same states as the rates above. The precursor's uptake is how often an empty site gains it for at least a second. Where the bound molecule stays that long, every collision is assumed to count, less any that a calculated saddle before that state turns back. Otherwise it's the collisions times the chance of its likeliest reaction that leaves its central atom there. It has a range where a product can fall back or carry that atom off, or where the whole molecule, if it ignored its neighbours, would fill most sites but leaves within a second, as the further step that uses that state up takes a second or no time. Where r²SCAN+rVV10 has a by-product leave within that second, its calculated exit is the further step, and gives no range. By our own criterion the inhibitor stays where a lone molecule takes the layer's form within 100 s at 100 Pa, and then can't return to the gas within a second. A form that loses an H to a metal, or an acidic one to a bare metallic nitride's N or a metal's adsorbed O (whose hop to the metal is assumed), stays instead unless it's over 0.2 eV uphill in free energy, with that H adsorbed or gone as H₂ at 0.1 Pa, and always where we lack the H's energy. The layer is then taken to be complete, unless heat removes one of its molecules, or takes one over the top of a scission on a metal (other than a β hydrogen's), within a second, which may only thin it, and the precursor then has no rate. Nor has it where a form that wouldn't last crosses such a top, or loses one of two fragments other than H, sooner than it returns to the gas. Otherwise, where no form stays the surface is taken to be clean, though a few molecules may still break there, and where only another form does, whose layer wasn't calculated, the precursor has no rate. A layer is full by our own cut-off on what a further molecule gains, and a missing molecule's site is as it was before the inhibitor came. Further bonds, cross-links and reactions of a molecule's leftover ligands are left out, and only a few sorts of loss were searched. A form that has given off a by-product is assumed not to return, though on a hydroxylated oxide it might, by taking a neighbouring OH's proton.", "the_inhibitor's_fate": {"Mo(110)": {"note": "These leave out its decomposition, which has no calculated rate.", "r²SCAN+rVV10": ["stays unless it decomposes", "stays unless it decomposes", "stays unless it decomposes"], "rev-vdW-DF2": ["stays unless it decomposes", "stays unless it decomposes", "stays unless it decomposes"], "optB88-vdW": ["stays unless it decomposes", "stays unless it decomposes", "stays unless it decomposes"]}, "Al₂O₃": {"r²SCAN+rVV10": ["reacts too slowly to stay", "thins or decomposes", "thins or decomposes"], "rev-vdW-DF2": ["reacts too slowly to stay", "reacts too slowly to stay", "reacts too slowly to stay"], "optB88-vdW": ["reacts too slowly to stay", "thins or decomposes", "thins or decomposes"], "HSE06-D3(BJ)": ["reacts too slowly to stay", "thins or decomposes", "thins or decomposes"], "ωB97M-V": ["reacts too slowly to stay", "reacts too slowly to stay", "thins or decomposes"]}}, "log10_of_the_precursor's_uptake_on_Mo(110)_over_that_on_Al₂O₃": {"without the inhibitor": {"r²SCAN+rVV10": [0.0, 0.0, 0.0], "rev-vdW-DF2": [0.0, 0.2, 0.6], "optB88-vdW": [0.0, 0.0]}}, "at_250_C": {"the inhibitor": "By r²SCAN+rVV10, on Mo(110) the inhibitor stays unless it decomposes, and on Al₂O₃ it thins or decomposes. On Mo(110) no rate is given for the layer's loss by heat. On Al₂O₃ heat removes a better-held molecule of the layer in about 10^-4 s (C₆H₆N* + H* → aniline, +1.1 eV). What that leaves can differ from the calculated gap. On Al₂O₃ H₂O removes a better-held molecule of the layer in very roughly 10^1 s (C₆H₆N* + H₂O → aniline + OH*, -0.2 eV). What that leaves can differ from the calculated gap. By rev-vdW-DF2 and ωB97M-V, on Al₂O₃ it reacts too slowly to stay.", "without the inhibitor": "By r²SCAN+rVV10, on Mo(110) the precursor is taken up by reacting (GaCl₃ → Ga* + Cl* + Cl* + Cl*, in which further bonds part too), at about 10^4 s⁻¹. On Mo(110) DFT didn't search for a barrier on the way to that path's start, so the rate may be too high. On Al₂O₃ the precursor binds by 2.3 eV and stays, and is assumed to be taken up at every collision, which is an upper limit, as any barrier on its way in is left out. Its calculated uptake is within tenfold on the two by all 3 methods. It's over 1 s⁻¹ on both by all 3 methods."}}, "run_times": {"about": "Measured hours of all the calculations that this pair draws on, most of which other records share. A card is a GPU.", "programs": ["dft", "dft", "PET-MAD-S 1.6.0", "simple-dftd3 1.7"], "r²SCAN+rVV10": {"core_hours": 962.76}, "rev-vdW-DF2": {"core_hours": 102.06}, "optB88-vdW": {"core_hours": 108.33}, "HSE06-D3(BJ)": {"core_hours": 58.51, "card_hours": 0.11}, "ωB97M-V": {"core_hours": 139.58, "card_hours": 0.18}, "searches, and other runs": {"core_hours": 538.69, "card_hours": 0.3}}}